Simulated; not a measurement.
{"material": "amorphous Nb₄₅Ta₃₃Hf₂₂ oxide", "nominal_atomic_percent": {"Hf": 6.49, "Nb": 13.27, "O": 70.5, "Ta": 9.73}, "how_its_cells_were_made": "The learned potential PET-MAD-S 1.6 cooled 6 melts of about 100 atoms (starting temperature 4200 to 4500 K) at 91 to 99 K/ps, with its pressure corrected to DFT's, to 45% of their starting temperature, and then to 300 K in a few ps. VASP, in r²SCAN+rVV10 without spin, then relaxed each glass's atoms and volume at 0 K. Springs kept the hot anions from pairing. So fast a quench leaves more disorder than a real glass has, and the composition may really crystallise or unmix.", "cell": "Number 3 of 6. One cell's values scatter about the glass's.", "atoms_in_the_cell": {"Hf": 7, "Nb": 12, "O": 69, "Ta": 10}, "structure": {"method": "A learned potential's quench, last relaxed in r²SCAN+rVV10 by our DFT code.", "cubic_cell_side_angstrom": 11.165, "positions_angstrom": {"Hf": [[3.07, 0.46, 0.41], [3.68, 8.51, 0.72], [10.2, 7.9, 1.23], [0.84, 1.96, 2.02], [6.36, 9.14, 7.64], [5.89, 0.04, 2.37], [5.56, 3.15, 1.8]], "Nb": [[1.46, 8.56, 9.54], [1.97, 3.55, 7.7], [7.42, 4.82, 6.47], [4.72, 0.9, 5.14], [3.35, 0.18, 7.82], [9.62, 9.39, 7.63], [7.28, 4.56, 10.44], [10.52, 1.16, 5.62], [8.98, 2.03, 2.96], [1.04, 9.89, 3.31], [10.92, 4.52, 10.51], [10.4, 5.23, 2.49]], "O": [[2.3, 8.76, 2.22], [10.06, 1.28, 1.71], [8.97, 6.55, 2.5], [6.38, 2.79, 10.82], [10.92, 4.97, 4.25], [5.36, 7.49, 8.43], [2.22, 5.45, 4.27], [4.02, 7.7, 4.14], [7.39, 3.09, 6.0], [4.82, 1.71, 3.44], [8.99, 3.88, 10.4], [2.76, 3.52, 5.99], [3.22, 4.89, 8.33], [6.87, 9.61, 2.99], [6.32, 9.93, 9.6], [6.66, 4.62, 8.52], [8.77, 4.0, 2.87], [2.2, 10.02, 8.27], [4.98, 5.29, 10.25], [4.7, 10.31, 4.16], [4.39, 10.24, 1.43], [1.37, 8.4, 4.5], [4.25, 0.53, 9.71], [6.24, 7.08, 3.02], [10.55, 10.64, 6.57], [4.83, 1.4, 0.89], [11.07, 3.78, 1.33], [1.63, 4.99, 10.87], [10.25, 5.95, 0.53], [2.55, 9.83, 10.79], [3.37, 6.6, 1.65], [5.93, 4.24, 3.45], [0.79, 5.03, 6.67], [8.58, 8.73, 0.41], [1.84, 0.15, 2.11], [10.5, 5.97, 9.31], [9.17, 1.65, 6.89], [6.97, 1.3, 8.72], [1.79, 1.94, 0.3], [5.62, 8.04, 0.33], [7.79, 5.7, 4.88], [1.17, 7.35, 8.17], [6.5, 8.36, 5.77], [2.55, 1.91, 8.32], [8.08, 8.38, 8.61], [0.53, 6.71, 2.45], [5.25, 1.82, 6.72], [10.64, 9.41, 2.52], [10.09, 7.82, 6.7], [6.61, 0.43, 5.21], [2.04, 2.95, 3.3], [3.0, 0.53, 5.99], [4.91, 10.43, 7.24], [3.87, 4.0, 1.17], [10.78, 9.48, 9.0], [0.41, 8.21, 11.01], [9.1, 5.27, 7.21], [6.95, 11.16, 0.56], [0.43, 3.62, 8.98], [7.18, 1.8, 2.38], [7.52, 6.43, 10.32], [10.8, 2.5, 3.96], [5.56, 5.47, 6.51], [2.96, 7.34, 10.29], [0.57, 2.5, 6.27], [9.0, 0.85, 4.4], [7.92, 10.49, 7.19], [0.62, 0.11, 4.45], [6.82, 4.78, 1.17]], "Ta": [[7.29, 1.23, 6.83], [3.35, 5.44, 0.14], [6.08, 0.84, 10.34], [2.35, 7.11, 3.47], [7.16, 8.34, 10.49], [5.73, 8.61, 4.13], [1.23, 3.79, 4.75], [7.23, 5.52, 3.05], [4.97, 5.68, 8.29], [10.79, 6.21, 7.49]]}}, "density": {"method": "The volume that VASP's r²SCAN+rVV10 gave after the learned potential's quench.", "known_error": "It was 4% from the measured density (root mean square) in 45 oxide glasses and dense films.", "g_per_cm3": 6.3}, "thermal_conductivity": {"method": "Calculated by the harmonic theory of Allen and Feldman, in r²SCAN+rVV10 without spin, by our plane-wave PAW DFT code. That relaxed the cell's atoms again at its volume, to 0.003 eV/Å, and found its force constants by perturbation theory, at 500 eV and Γ. They were interpolated to 4×4×4 wavevectors, with the long-ranged forces of the Born charges. A mode's diffusivity sums its couplings to the others by the heat flux, and we gave that sum's delta function a Gaussian's standard deviation of 1.1 meV, which is four spacings of the lower half of the modes. The modes have Bose–Einstein statistics, and the structure is frozen at every temperature. Anharmonicity, the long free paths of sound waves, any electrons' heat and a film's interfaces are left out.", "known_error": "It usually reads low, and it failed its check on films. For about 55 bulk oxide glasses at room temperature, it gave a median 0.8 of the measured value, and 0.65 to 1.1 for eight in ten. About a quarter of those were measured as diffusivities, which we multiplied by our own heat capacities. For 19 oxide and nitride films the median was 0.8 too, but that range was 0.5 to 1.6, and it predicted the changes between one laboratory's films no better than assuming none. In–Zn and In–Ga–Zn oxides read 0.45 to 0.75, and no oxide of Hf or Zr could be checked. Other temperatures are nearly unchecked, and the cold values can be much lower still, as Si₃N₄'s was at 100 K.", "at_300_k_w_per_m_k": 0.691, "along_x_y_and_z_at_300_k_w_per_m_k": [0.682, 0.734, 0.658], "by_temperature_w_per_m_k": {"100 K": 0.354, "150 K": 0.48, "200 K": 0.572, "250 K": 0.64, "300 K": 0.691, "400 K": 0.759, "500 K": 0.798, "600 K": 0.823}}, "dielectric_response": {"method": "Perturbation theory in r²SCAN+rVV10 by our DFT code, on a shifted 2×2×2 mesh, with the ions' part from the harmonic modes at Γ. One soft mode can dominate that part in a cell.", "known_error": "These weren't themselves checked against measurements. In 356 oxide cells both constants were a median 2% above those of a method in VASP, whose static constant erred by about 25% against measured oxides. That one was 1.6 to 1.8 times too high for five of nine films with much La or Zr, and only 0.4 to 0.6 of the four highest measured constants, those of Nb₂O₅, SrTa₂O₆, LaLuO₃ and a bismuth borate.", "electronic_dielectric_constant": 4.33, "static_dielectric_constant": 21.3, "mean_born_charges_e": {"Hf": 5.25, "Nb": 6.17, "O": -2.5, "Ta": 6.19}}, "run_times": ["r²SCAN+rVV10 relaxation, perturbation theory with a field and Allen–Feldman sums in our DFT code (98 atoms): 688 s on 16 vCPUs (AMD EPYC)."]}